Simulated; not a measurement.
{"formula": "RbSn2Cl5", "space_group": "I4/mcm", "property": "orbital make-up of the electronic states", "method": {"name": "r²SCAN+rVV10, with Löwdin's projections of the states", "program": "our DFT code", "known_error": "In our tests on 61 crystals, our DFT code and VASP agreed within 0.05 eV on a centre and 1 point on a share nine times in ten, but another choice of orbitals often changes a share by 10 to 60% of itself, and typically moves a centre by 0.1 eV, or by 0.3 for an early metal's d and 0.7 for a metal's p."}, "notes": ["Our DFT code projects the states on free atoms' orbitals, made orthogonal by Löwdin's method, and our own script averages over energy, so counts and shares are approximate.", "A shell's centre is the mean energy of the middle 80% of its filled states, over all its element's atoms, and its marks are the means around their 10% and 90% points. Its count includes its share of the bonds, so a formally empty shell has one too.", "Energies are from the valence-band top, and states are counted down to −17 eV. A shell may have gaps between its marks, so its centre is a mean and needn't be a level. Weight in a distant band can pull a mark far out, and the centre too.", "The shares of the highest filled and the lowest empty state are means over any states that are degenerate with them. Those within 0.3 eV can differ, since a flatter band nearby can outweigh that state.", "The rest of the states lies in shells that aren't named, such as most elements' outer s, or in no orbital, as between the atoms. Most metals' empty p shells aren't projected on, so their neighbours' counts and shares take in part of that weight.", "These states are calculated without spin–orbit coupling, which would split Rb 4p and Sn 5p.", "The remaining notes are on the crystal's structure and ground state.", "The gap of a halide in r²SCAN+rVV10 is typically 25 to 35% too narrow, by our tests."], "values": {"filled_shells": {"Rb 4p": {"electrons_per_atom": 6.0, "centre_eV": -9.19, "lower_mark_eV": -9.2, "upper_mark_eV": -9.1}, "Sn 5s": {"electrons_per_atom": 1.9, "centre_eV": -4.26, "lower_mark_eV": -7.3, "upper_mark_eV": -0.2}, "Sn 5p": {"electrons_per_atom": 1.4, "centre_eV": null, "lower_mark_eV": null, "upper_mark_eV": -1.1}, "Cl 3p": {"electrons_per_atom": 5.5, "centre_eV": -2.21, "lower_mark_eV": -4.1, "upper_mark_eV": -1.0}}, "shares_within_0.3_eV_of_the_valence_band_top_percent": {"Cl 3p": 61, "Sn 5s": 30, "Sn 5p": 8, "the rest": 1}, "shares_within_0.3_eV_of_the_conduction_band_bottom_percent": {"Sn 5p": 85, "Cl 3p": 7, "the rest": 8}, "shares_of_the_highest_filled_state_percent": {"Cl 3p": 63, "Sn 5s": 30, "Sn 5p": 7, "the rest": 1}, "shares_of_the_lowest_empty_state_percent": {"Sn 5p": 96, "the rest": 4}}, "structure": {"cell": {"a": 7.99, "c": 14.056}, "sites": [["Rb", "4a", 0, 0, 0.25], ["Sn", "8h", 0.1751, 0.6751, 0], ["Cl", "4c", 0, 0, 0], ["Cl", "16l", 0.1669, 0.6669, 0.3665]], "relaxed_in": "r²SCAN+rVV10", "starting_structure": "a calculated one from the Materials Cloud three-dimensional crystals database, as copied in the data set Massive Atomic Diversity"}, "ground_state": {"method": "r²SCAN+rVV10", "program": "our DFT code", "energy_above_hull_meV_per_atom": 0, "magnetic_order": "none"}, "notes_on_the_results": {"notes": ["Part of Sn 5p lies far down, among the s bands, which pull its lower mark down to −14.6 eV, and can pull its centre too, which comes out at −4.61 eV, so neither is given as a value.", "The highest energy at which Rb 4p holds most of the states is −9.13 eV, and the next band begins 2.65 eV above that."]}, "run_times": {"this_property": ["Our DFT code, r²SCAN+rVV10 single point with density of states (16 atoms, 4×4×4 k-mesh, 8×8×8 k-mesh for the density of states): 29 s on 16 vCPUs (AMD EPYC)."]}}